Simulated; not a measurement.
{"formula": "CoNpF6", "space_group": "C2/m", "property": "relaxed structure and formation energy", "method": {"name": "r²SCAN+U (U = 2.3 eV on Co)", "program": "dft", "known_error": "On oxides and halides with a U in our tests, it missed measured formation enthalpies by 0.03 eV per atom and volumes by 1% on average."}, "notes": ["A learned potential took the relaxation's first steps, and DFT finished it. No distortion of lower symmetry was looked for, except any that an order of spins or orbitals brings, so the crystal may be unstable against one.", "The values with spin–orbit coupling rest on a further run, with no atom moved and the spins started along c. All the others leave it out. With Pa to Cm we haven't tested the coupling's effect on the formation energy against measurement, and it can differ much between functionals and between programs.", "The hull is built from a list of measured and predicted phases of these elements, in the same method. Most of those were relaxed by a learned potential and then loosely by DFT, which in a few left the potential's cell as it was.", "The energies of the metals with a U, and of O₂, F₂ and Cl₂, each have a shift that is fitted to measured formation enthalpies.", "In our tests on fluorides of Cr and Co, the method favoured the metal's higher valence by about 0.2 eV per metal atom, which bears on the energy above the hull.", "A label such as F1 counts that element's sites, in the structure's order.", "The formation energy is relative to Co's fitted energy, α-Np and F₂'s fitted energy.", "Our list of phases has no other structure of this formula, so none was compared.", "A partly filled 5f shell has several states in r²SCAN, and a calculation can end in one that is up to 0.1 eV per atom above the lowest, with another gap and another ranking of the magnetic orders. An order of the 5f electrons can distort a crystal far more here than it really does: in our tests it strained a cubic one by 3.5%.", "The moments on neptunium are the spins alone, without the orbital moment, which opposes the spin and is usually as large or larger. The real moments on neptunium, and their order, may be quite different, or they may vanish.", "Neptunium has no stable isotope, so this crystal is radioactive.", "Its gap is called direct or indirect in the zone of the magnetic cell, which is twice as large as the crystal's primitive cell and folds its bands. r²SCAN puts the filled 5f levels of neptunium too high and the empty ones too low, so the real gap may be much wider than r²SCAN's, as it was by 1.5 to 2 eV in our tests of three dioxides.", "With spin–orbit coupling a gap in r²SCAN+U is usually too narrow, so it needn't be nearer the real one than the gap without.", "r²SCAN+U can choose the wrong magnetic order, or give one to a crystal that really has none."], "caution": "Some of these results are doubtful; see the notes after them.", "structure": {"cell": {"a": 9.812, "b": 5.966, "c": 5.687, "beta": 124.62}, "sites": [["Co", "2a", 0, 0, 0], ["Np", "2d", 0, 0.5, 0.5], ["F", "4i", 0.24, 0, 0.3453], ["F", "8j", 0.0496, 0.2429, 0.8095]], "relaxed_in": "r²SCAN+U (U = 2.3 eV on Co)", "before_relaxation": {"source": "a calculated one from the Alexandria database", "space_group": "Fm-3m", "cell": {"a": 8.434}, "sites": [["Co", "4a", 0, 0, 0], ["Np", "4b", 0.5, 0.5, 0.5], ["F", "24e", 0.2425, 0, 0]]}}, "values": {"formation_energy_eV_per_atom": -3.35, "energy_above_hull_meV_per_atom": 47, "band_gap_eV": 2.05, "gap_is_direct": true, "least_direct_gap_eV": 2.05, "density_g_per_cm3": 4.97, "volume_Å3_per_atom": 17.13, "magnetic_order": "antiferromagnetic", "kind_of_order_is_decided_in_this_method": false, "net_moment_μB_per_formula_unit": 0.0, "formation_energy_with_spin_orbit_eV_per_atom": -3.35, "band_gap_with_spin_orbit_eV": 1.9, "dimensions_of_bonding": 3, "is_polar": false, "nearest_neighbours_Å": {"Co–F": 2.03, "Np–F": 2.17}, "neighbours": {"Co": "6 F (4 at 2.03 and 2 at 2.04 Å) [CoF₆ octahedron]", "Np": "6 F (4 at 2.17 and 2 at 2.18 Å) [NpF₆ octahedron]", "F1": "1 Co at 2.04 Å and 1 Np at 2.18 Å", "F2": "1 Co at 2.03 Å and 1 Np at 2.17 Å"}, "lowest_mixture_of_other_formulas": [{"formula": "NpF4", "space_group": "C2/c", "share_of_atoms": 0.625, "formation_energy_eV_per_atom": -4.017, "structure_is_from": "OQMD"}, {"formula": "CoF2", "space_group": "P4_2/mnm", "share_of_atoms": 0.375, "formation_energy_eV_per_atom": -2.363, "structure_is_from": "the Materials Project"}], "energy_above_that_mixture_meV_per_atom": 47}, "notes_on_the_results": {"notes": ["The crystal's relaxation began in space group Fm-3m with 8 atoms in the primitive cell, and didn't keep that symmetry.", "Through its 6 F, Co shares corners with 6 Np. Through its 6 F, Np shares corners with 6 Co.", "The magnetic order is undecided, since the states that were compared may fill their orbitals differently.", "Occupations of the d shells' natural orbitals, out of 1 for each spin, with U = 2.3 eV on Co: Co, majority 1.00 × 3, 0.99 × 2 and minority 1.00 × 2, 0.08 × 2, 0.03.", "The electrons with a U may settle in several states, and this is the lowest that a search found in this cell. The orbitals with a U have less symmetry than the starting structure, and the atoms were free to follow.", "A run with spin–orbit coupling can settle in several states, so it was started both afresh and from the saved density of a run without the coupling. The start from the density gives the values with the coupling, since it ended 95 meV per Np atom below the fresh start, which had a gap of 1.61 eV. These starts can't rule out a still lower state. Each run that read the density was on the DFT code, and its time includes a repeat of the run that saved it."]}, "run_times": {"relaxation_and_ground_state": ["The learned potential PET-OMat, first guess at the structure, which DFT may not use (8 atoms): 11 s on 4 vCPUs (AMD EPYC).", "r²SCAN+U single point, 18 runs: from 12 s (8 atoms, 4×4×4 k-mesh, spin-polarised, light settings) to 75 s (16 atoms, 24 k-points, spin-polarised, light settings) on 4 vCPUs (Intel Xeon), summing to 7.6 min.", "r²SCAN+U single point, 4 runs (spin-polarised): from 16 s (32 atoms, 16 k-points, light settings) to 2.2 min (16 atoms, 140 k-points) on 16 vCPUs, summing to 3.8 min.", "r²SCAN+U search for the lowest filling of the orbitals, 3 runs (spin-polarised, light settings): from 26 s to 42 s (both of those: 8 atoms, 16 k-points) on 4 vCPUs (Intel Xeon), summing to 96 s.", "r²SCAN+U relaxation, 7 runs (spin-polarised): from 54 s (8 atoms, 320 k-points, 8 steps) to 16 min (16 atoms, 36 k-points, 30 steps) on 16 vCPUs, summing to 30 min.", "r²SCAN+U relaxation (8 atoms, 4×4×4 k-mesh, spin-polarised, 11 steps): 4.6 min on 4 vCPUs (Intel Xeon).", "r²SCAN+U relaxation, with its SCF unconverged (16 atoms, 36 k-points, spin-polarised): 50 s on 16 vCPUs (AMD EPYC).", "r²SCAN+U single point with band energies, 3 runs (16 atoms, 140 k-points, spin-polarised): from 1.8 min (bands at 97 k-points) to 2.7 min (bands at 26 k-points) on 16 vCPUs, summing to 6.7 min.", "r²SCAN+U single point with band energies (16 atoms, 24 k-points, bands at 12 k-points, spin-polarised): 72 s on 4 vCPUs (Intel Xeon).", "r²SCAN+U+SOC single point with band energies, 2 runs (16 atoms, 24 k-points): 95 s (bands at 12 k-points) and 7.4 min (with a search for the band edges over many further k-points) on 16 vCPUs.", "r²SCAN+U+SOC single point with band energies, 2 runs (16 atoms, 24 k-points): 4.3 min (bands at 12 k-points) and 35 min (with a search for the band edges over many further k-points) on 4 vCPUs (Intel Xeon).", "Together these used 17 vCPU-hours."]}}